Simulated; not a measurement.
{"formula": "ZrTi2Ru", "space_group": "P4/mmm", "property": "Mössbauer parameters", "of": {"nucleus": "99Ru"}, "method": {"name": "r²SCAN", "program": "dft", "known_error": "In our tests its isomer shifts missed 11 measured ones by 0.06 mm/s on average, of a range of 1.9."}, "notes": ["The parameters are for atoms at rest. Velocities are for the γ ray of 89.4 keV. The coupling is eQVzz, for the excited level's tabulated quadrupole moment Q of +231 mb (Stone, IAEA, INDC(NDS)-0833, 2021).", "The isomer shift is against Ru metal, from the density at the nucleus by a straight line that is fitted to the measured shifts of 11 sites. Four of those are complex ions, which we calculated in salts of our own choice. We haven't compared this nucleus's calculated couplings with measured ones."], "structure": {"cell": {"a": 3.104, "c": 7.104}, "sites": [["Zr", "1a", 0, 0, 0], ["Ti", "2h", 0.5, 0.5, 0.2899], ["Ru", "1b", 0, 0, 0.5]], "relaxed_in": "r²SCAN", "starting_structure": "a calculated one from the Alexandria database"}, "values": {"sites": {"Ru": {"isomer_shift_mm_per_s": 0.04, "quadrupole_coupling_mm_per_s": -0.02, "Vzz_1e21_V_per_m2": -0.197, "asymmetry": 0, "Vzz_axis": "along c"}}}, "ground_state": {"method": "r²SCAN", "program": "dft", "energy_above_hull_meV_per_atom": 63, "magnetic_order": "none"}, "notes_on_the_results": {"notes": ["By Löwdin's projections, Ru's d orbitals hold 7.45 electrons, and dxy + dx²−y² − (dxz + dyz)/2 − dz² is −0.05, with z along the axis of Vzz. These counts move charge from anions to cations, so they compare only between sites with like neighbours, and to about 0.03 electron. A positive imbalance makes Vzz more positive, but uneven p orbitals, which aren't counted, often outweigh it."]}, "run_times": {"this_property": ["r²SCAN single point with electric field gradients (4 atoms, 14,256 k-points): 12 s on 16 vCPUs (AMD EPYC).", "r²SCAN single point with electric field gradients (4 atoms, 5,408 k-points): 23 s on 4 vCPUs (Intel Xeon).", "r²SCAN single point (4 atoms, 3,072 k-points): 11 s on 4 vCPUs (AMD EPYC).", "Together these used 5.5 vCPU-minutes."]}}